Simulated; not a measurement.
{"formula": "AgAlSeS", "space_group": "Cc", "property": "large polarons", "method": {"name": "r²SCAN, by Fröhlich's model and Feynman's solution of it, from the band masses, the Born charges and the vibrations at Γ", "program": "dft", "known_error": "In our tests on six simple semiconductors and halides, the electrons' coupling lay within 20% of the value that follows from measurements in five (listed by Devreese, arXiv:cond-mat/0004497) and was half of it in CuCl (whose measured phonon we took from memory), and holes, edges of d or f bands and compounds of Pb, Bi or Po weren't tested."}, "notes": ["Spin–orbit coupling is left out. Where an edge is made of the levels of Se, other than s levels, it can change that carrier's mass severalfold, and the other values change with the mass.", "Masses are in electron masses, at the polar phonons' energy from each band edge, and α is the Fröhlich coupling. The model leaves out short-range forces, which can trap a carrier whatever its α.", "Here k is in the reciprocal vectors of the cell that is given.", "The remaining notes are on the crystal's structure and ground state.", "r²SCAN puts Cu's and Ag's filled d levels too high, so such a compound's gap is typically 0.6 to 1.1 eV too narrow, and can close."], "values": {"electron_frohlich_coupling": 0.482, "electron_polaron_binding_meV": 18, "electron_polaron_mass_m_e": 0.22, "hole_frohlich_coupling": 1.05, "hole_polaron_binding_meV": 38, "hole_polaron_mass_m_e": 1.1, "mean_longitudinal_polar_phonon_meV": 36}, "structure": {"cell": {"a": 8.291, "b": 8.303, "c": 6.677, "beta": 127.36}, "sites": [["Ag", "4a", 0, 0.1414, 0], ["Al", "4a", 0.016, 0.3799, 0.5011], ["Se", "4a", 0.1545, 0.1399, 0.747], ["S", "4a", 0.1173, 0.4013, 0.2543]], "relaxed_in": "r²SCAN", "starting_structure": "a calculated one, made by putting other elements into a structure from the Materials Project or the Crystallography Open Database and relaxing it with the learned potential PET-OMat"}, "ground_state": {"method": "r²SCAN", "program": "dft", "energy_above_hull_meV_per_atom": 4, "magnetic_order": "none"}, "notes_on_the_results": {"notes": ["ε∞ is 5.68 and ε₀ is 8.10, and 1/ε∞ − 1/ε₀, as a mean over directions, is 0.0527. The longitudinal polar modes that screen most lie between 13 and 58 meV. One mean stands for them only roughly.", "Electrons, at Γ: the conductivity mass is 0.21, and α uses ⟨√m⟩² = 0.20. Summed over the polar modes, α is 0.48, and with a mean phonon of 36 meV the length √(ħ/2mω) is 22.7 Å. The polaron is bound by 17.7 meV, and its mass is 0.22.", "Holes, at Γ: the conductivity mass is 0.89, and α uses ⟨√m⟩² = 0.95. Summed over the polar modes, α is 1.05, and with a mean phonon of 36 meV the length √(ħ/2mω) is 10.5 Å. The polaron is bound by 38.3 meV, and its mass is 1.1. With the band's anisotropy, the coupling adds to the polaron's mass, to first order, as α = 1.42 would in a round band. By direction and band, the masses run from about 0.27 to 2.9 or more, so one mass stands for them only roughly. Another valley at a point near k = (0.58, 0.57, −0.28), 0.06 eV further from the gap, is left out.", "Each band within 0.12 eV of an edge is calculated out to 0.4 Å⁻¹ from it, and interpolated smoothly between the calculated directions. The conductivity mass is from the carriers' mean squared speed in those bands, by Boltzmann's weights. Their kT is set to two fifths of the phonons' energy, so that a parabolic band's current would be carried at that energy.", "For the coupling and the range of masses, a band is taken as a parabola in each direction, which understates α and the polaron's mass where it flattens further out. Where it doesn't reach the phonons' energy, the parabola is fitted where it comes nearest to that, and is rough. In the coupling, a split-off band counts by its Boltzmann factor at 300 K, or is left out if it's over 0.04 eV away and flat in some direction. A polaron's mass is the conductivity mass times the factor that Feynman's whole solution gives for the ellipsoid that best fits its band."]}, "run_times": {"this_property": ["r²SCAN DFPT Γ-point phonons, permittivity and Born charges with their ground state (8 atoms, 80 k-points, 80-point k-mesh for the density and further k-points of its own for the field's response): 42 s on 16 vCPUs (AMD EPYC).", "r²SCAN single point with band energies, 4 runs (8 atoms, 60 k-points): from 10 s (bands at 15 k-points) to 21 s (bands at 105 k-points) on 4 vCPUs (AMD EPYC), summing to 54 s.", "Together these used 15 vCPU-minutes."]}}